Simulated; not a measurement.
{"formula": "BaSr3Ag", "space_group": "Pm-3m", "property": "magnetic moments under pressure", "method": {"name": "r²SCAN, from cells of slightly less and more volume with the shape and atoms relaxed, at 0 K", "program": "dft", "known_error": "In our tests of r²SCAN on three strongly magnetic metals, the net moment's fall with pressure was within 12% of the measured one in two of them, but three times too small in YFe₂, and in 29 crystals whose d ln m/d ln V was 1 or more, another meta-GGA found no magnetic order in half, and typically differed by a factor of two in the rest."}, "caution": "The crystal's structure or ground state is in some doubt; see the notes after the results.", "values": {"log_moment_slope_with_log_volume": -0.04, "hydrostatic_bulk_modulus_GPa": 15.8}, "structure": {"cell": {"a": 6.351}, "sites": [["Ba", "1a", 0, 0, 0], ["Sr", "3c", 0, 0.5, 0.5], ["Ag", "1b", 0.5, 0.5, 0.5]], "relaxed_in": "r²SCAN", "starting_structure": "a calculated one from the Alexandria database"}, "ground_state": {"method": "r²SCAN", "program": "dft", "energy_above_hull_meV_per_atom": 30, "magnetic_order": "ferromagnetic"}, "notes_on_the_results": {"notes": ["With 2% less and more volume (steps of 0.02 in ln V), and the shape and atoms relaxed, in the same magnetic order, the pressure changes by +0.33 and −0.30 GPa, which is a bulk modulus of 15.8 GPa.", "The integral of the spin density's size, which is 0.33 μB per atom, changes by +0.04% when squeezed and by −0.13% when stretched, so d ln m/d ln V is −0.04. The net moment changes by −0.008 and +0.009 μB per formula unit.", "The remaining notes are on the crystal's structure and ground state.", "Another structure of this formula, one from Alexandria in space group Cm, lies 17 meV per atom below the crystal.", "DFT often gives a metal weak moments that the real one lacks, so this one's may not be real."]}, "run_times": {"this_property": ["r²SCAN relaxation in a fixed cell, 4 runs (5 atoms, 500 k-points, spin-polarised, 1 step): 12 to 14 s each on 16 vCPUs (Intel Xeon), summing to 51 s."]}}